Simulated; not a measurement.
{"property": "migration barrier of a dopant or an impurity", "host": "AlN", "host_structure": "wurtzite", "guest": "Sb", "defect": "interstitial Sb", "charge": -1, "unpaired_electrons": 0, "choice_of_charge": "A rough first look in r²SCAN tried the charges +5, +3, +1 and −1. This one was taken as the lowest of those over part of the gap. It needn't be the stable one at a given Fermi level.", "definition": "The highest point of the lowest path that was found on which the guest can travel without end in at least one direction, counted from the defect's lowest form (a form is a relaxed local minimum), at a fixed charge and spin. As for diffusion in equilibrium, the path needn't pass through that form, though a guest that starts there has to get out of it first. The guest may take a host atom's site while that atom stays beside it (within 3.3 Å for the lowest form, unless the path has a lower one, and about 4.7 Å on the way, or 0.3 Å more in the larger cell). It leaves out the energy to form the defect, and any trapping at others.", "method": "Plane-wave PAW DFT in our DFT code, on the host's r²SCAN lattice, with the supercell fixed and all atoms free. Forms were relaxed from many starts and joined by climbing-image elastic bands, in r²SCAN at 420 eV, in 96 sites with one mean-value k-point. The search then went on from its low forms and hops in 300 sites with the Γ point. In all it took 130 relaxations and 128 bands in r²SCAN. r²SCAN's barrier is from single points on the deciding structures, at 520 eV with one mean-value k-point. HSE06's adds to each of those the change from r²SCAN to HSE06 in the 96-site cell, where both relaxed the forms and the bands. HSE06 had no search of its own. The barrier has no spin polarisation. Single points at 420 eV, with the searches' k-points, then tested the lowest form and the highest saddle against r²SCAN's triplet and, if that lay under 2.5 eV above, against a start with opposite spins. Warnings about magnetism can come from those. A charged cell has a uniform background, and no correction, which would nearly cancel in a barrier. There is no zero-point, thermal, spin–orbit or added dispersion term.", "known_errors": "Against measured barriers of interstitials, r²SCAN missed 13 in covalent semiconductors, mostly silicon, by 0.11 eV on average (at worst 0.75 too low); 5 of H, Li and He in TiO₂, SnO₂ and In₂O₃ by 0.42 eV on average (at worst 1.15 too low); and 10 loosely measured ones, most in nitrides, by 0.43 eV on average (at worst 1.15 too low). HSE06 did about as well. None was of a halogen or in HfO₂, ZrO₂ or Al₂O₃, and a measured barrier can include trapping or be along a harder direction. The search can miss a lower form or path. A second one, with other random starts and twice the effort, moved 3 of 97 barriers by over 0.1 eV. VASP, on the same structures, came within 0.02 eV of 18 r²SCAN barriers of closed-shell defects in hosts with a gap, on average, and 0.11 at worst.", "doubts": ["Some of these results are doubtful; see the notes after them."], "migration_barrier_eV": {"r2SCAN": 2.15, "HSE06": 2.21}, "r2SCAN_barrier_is_for_travel": "within the (0 0 1) plane", "directions": {"about": "These are r²SCAN's as relaxed, and those by extent count from form A. Directions and planes are in the conventional cell, and stand for their equivalents, which together may span more dimensions than one path does. All but the lowest had a lighter search, and so are upper bounds.", "r2SCAN_barriers_by_extent_of_travel_eV": {"within the (0 0 1) plane": 2.1, "in all three dimensions": 2.23}}, "path": {"about": "Structures and energies here are r²SCAN's as relaxed, before the final single points, and energies count from form A. A letter stands for all of a form's copies by symmetry, and a hop may be taken either way. Up to five of the lowest forms are listed, with those on the path. Other atoms than those named may lie well off their sites.", "forms": {"A": {"r2SCAN_energy_eV": 0.0, "is": "Sb 0.5 Å from a site of N, with a displaced N atom 2.0 Å from it. Nearest to the guest are 1 N at 2.05 Å and 4 Al at 2.36 to 2.55 Å."}, "B": {"r2SCAN_energy_eV": 0.63, "is": "Sb on a site of N, with a displaced N atom 3.1 Å from it. Nearest to the guest are 4 Al at 2.35 to 2.41 Å."}, "C": {"r2SCAN_energy_eV": 0.65, "is": "Sb on a site of N, with a displaced N atom 3.3 Å from it. Nearest to the guest are 4 Al at 2.35 to 2.40 Å."}, "D": {"r2SCAN_energy_eV": 0.91, "is": "Sb on a site of N, with a displaced N atom 3.0 Å from it. Nearest to the guest are 4 Al at 2.35 to 2.38 Å."}, "E": {"r2SCAN_energy_eV": 1.03, "is": "Sb on a site of N, with a displaced N atom 3.0 Å from it. Nearest to the guest are 4 Al at 2.34 to 2.40 Å."}}, "hops": [{"hop": 1, "between": ["A", "A"], "largest_moves": "N by 2.0 Å", "r2SCAN_energies_along_it_eV": [0.0, 0.32, 0.98, 0.65, 0.14, 0.0]}, {"hop": 2, "between": ["A", "A"], "largest_moves": "Sb by 2.8 Å, N by 1.5 Å and N by 1.5 Å", "r2SCAN_energies_along_it_eV": [0.0, 0.27, 0.9, 1.64, 1.88, 2.1, 1.87, 1.72, 0.92, 0.36, 0.0], "is_the_highest": true}], "a_sequence_of_hops_that_repeats": [1, 2], "at_the_highest_saddle": "Nearest to the guest are 3 N at 2.29 to 2.47 Å, 4 Al at 2.41 to 2.61 Å and 1 Al at 2.82 Å."}, "r2SCAN_as_relaxed_by_sites_in_the_supercell_eV": {"96": 1.59, "300": 2.1, "96, for the larger cell's form and saddle": 1.59}, "structures": {"about": "The cells are the host's r²SCAN ones. The atoms are those within 4.5 Å of the guest, in Å from it, as r²SCAN relaxed them. The saddle needn't lie beside the lowest form.", "space_group": "P6_3mc (186)", "conventional_cell_ang": [[3.107, 0.0, 0.0], [-1.553, 2.69, 0.0], [0.0, 0.0, 4.978]], "supercell_ang": [[0.0, 0.0, 14.935], [15.533, 0.0, 0.0], [-7.767, 13.452, 0.0]], "lowest_form": ["Sb 0.00 0.00 0.00", "N 1.17 -0.67 1.54", "Al -1.77 1.02 1.18", "Al 0.27 -0.15 -2.35", "Al 2.02 0.91 1.24", "Al 0.22 -2.21 1.24", "N -1.43 0.83 -2.23", "N 1.87 0.85 -2.32", "N 0.20 -2.05 -2.32", "N -1.48 2.72 0.43", "N -3.10 -0.08 0.43", "N 1.79 2.65 0.46", "N -1.40 -2.88 0.46", "Al -1.38 2.58 -1.48", "Al -2.92 -0.10 -1.48", "Al 0.32 -0.18 3.28", "N -1.39 0.80 2.99", "Al 1.74 2.54 -1.46", "Al -1.33 -2.77 -1.46", "N 3.42 -0.02 0.35", "N 1.72 -2.95 0.35", "Al 0.17 3.47 1.03", "Al -2.92 -1.89 1.03", "Al 3.30 -0.08 -1.52", "Al 1.72 -2.83 -1.52", "Al 3.05 -1.76 1.06", "N 1.91 0.98 3.15", "N 0.11 -2.14 3.15", "N 0.18 3.47 -2.06", "N -2.91 -1.89 -2.06", "N 3.27 -1.89 -2.10", "Al -1.46 0.84 -4.09", "N 0.19 -0.11 -4.49"], "highest_saddle": ["Sb 0.00 0.00 0.00", "N 0.81 -0.47 -2.09", "Al 0.96 -0.55 2.14", "Al -0.89 -1.34 -1.82", "Al 0.71 1.44 -1.82", "N -0.78 -1.29 1.95", "N 0.73 1.32 1.95", "Al 2.15 -1.24 -0.81", "Al -2.31 1.34 -0.90", "N -2.41 1.39 1.07", "Al -2.40 -0.38 1.77", "Al -0.87 2.27 1.77", "N 2.42 -1.40 1.26", "N -2.54 -0.38 -1.71", "N -0.94 2.39 -1.71", "N -0.87 -3.18 -1.61", "N 2.32 2.34 -1.61", "Al -0.82 -3.12 1.75", "Al 2.30 2.27 1.75", "Al 0.76 -0.44 -3.92", "N 2.24 -3.07 -1.42", "N 3.78 -0.41 -1.42", "Al 0.69 -3.96 -0.86", "Al 3.77 1.38 -0.86", "N 0.84 -0.49 4.01", "N 0.71 -3.99 1.05", "N 3.81 1.38 1.05", "N -3.90 -1.29 1.02", "N -0.83 4.02 1.02", "Al -3.94 -1.29 -0.90", "Al -0.85 4.06 -0.90", "Al 2.31 -3.16 1.68", "Al 3.89 -0.42 1.68", "Al 0.72 1.48 3.95", "Al -0.92 -1.37 3.95", "N -0.99 -1.38 -3.94", "N 0.71 1.55 -3.94", "Al -0.97 2.40 -3.56", "Al -2.56 -0.36 -3.56", "N -2.52 -0.34 3.67", "N -0.96 2.35 3.67"]}, "notes_on_the_results": {"doubts": ["r²SCAN's barrier changed by +0.52 eV from the smaller supercell to the larger, so it may not be converged in the cell's size."]}, "warnings_in_any_run_including_those_set_aside": {"cutoff_below_recommended": "The cutoff of 420 eV is below the recommended 500 eV.", "neb_end_point": "The first end point is at least 0.535 eV higher than another geometry on the same side of the energy maximum, so the barrier from this end point is underestimated.", "barrier_in_doubt": "The path is highest at an end point, so it has no barrier, to the accuracy of force_tolerance.", "lost_moment": "An atom or the cell lost its initial magnetic moment."}, "run_times": ["a first look at one charge, with several r²SCAN relaxations side by side, in our DFT code (97 atoms): 149 s on 16 vCPUs (AMD EPYC).", "a stretch of the search, which is many r²SCAN relaxations and elastic bands, in our DFT code, 3 runs (97 to 301 atoms): 2,284 to 6,404 s each on 16 vCPUs (AMD EPYC).", "r²SCAN single point, in our DFT code, 2 runs (97 atoms): 13 to 15 s each on 16 vCPUs (AMD EPYC).", "r²SCAN single point, at the higher cutoff and on the finer mesh, in our DFT code, 3 runs (301 atoms): 34 to 42 s each on 16 vCPUs (AMD EPYC).", "relaxations in r²SCAN and then in HSE06, in our DFT code (97 atoms): 60 s on 16 vCPUs (AMD EPYC).", "elastic bands in r²SCAN and then in HSE06, with their ends' relaxations, in our DFT code, 2 runs (97 atoms): 404 to 408 s each on 16 vCPUs (AMD EPYC).", "HSE06 single point, in our DFT code (97 atoms): 41 s on 16 vCPUs (AMD EPYC).", "r²SCAN single points that test a closed shell against spin-polarised states, in our DFT code (301 atoms): 206 s on 16 vCPUs (AMD EPYC).", "r²SCAN and HSE06 single points that test a closed shell against spin-polarised states, in our DFT code, 2 runs (97 atoms): 238 to 242 s each on 16 vCPUs (AMD EPYC)."]}